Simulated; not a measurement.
{"material": "amorphous Ge₁₈In₁₆Se₃₇S₂₉", "family": "selector and phase-change alloys", "design": {"base": "Se", "second": "Ge", "second_percent": 18, "third": "S", "third_percent": 29, "fourth": "In", "fourth_percent": 16}, "nominal_atomic_percent": {"Ge": 18.0, "In": 16.0, "S": 29.0, "Se": 37.0}, "method": "One cell of this glass, which learned potentials quenched from the melt and DFT then relaxed. One cell's values scatter about the glass's. The melts were cooled under a load, which was chosen to bring six trial glasses near their measured densities. So fast a quench leaves more disorder than a real glass has, and the composition may really crystallise or unmix. VASP then calculated the cells in r²SCAN+rVV10 at one k-point, without spin. A cell counts as relaxed if no force is over 0.15 eV/Å. A learned potential proposes how the ions follow a strain or a field, and directions in which it slides are pinned. That can leave one cell's modulus a fifth too high. The moduli are Voigt's averages, an upper bound. Neighbours are counted within 0.4 Å of the sum of their covalent radii but not across four-membered rings, and their means are over the atoms. The mean bond length averages each kind of bond's median. The formation energy is from the elements' crystals and molecules, whose runs had their own cutoff and k-meshes, with no correction. The electrons' responses are plain r²SCAN's. The spectrum is of independent electrons on a finer mesh, with the empty bands raised by HSE06's shift. Tauc's line is fitted where α is 100,000 to 400,000 per cm. The index is at 1550 nm, from that spectrum alone. The index leaves out the defects' absorption, below the Tauc gap or under 0.25 eV in r²SCAN. A nearly gapless cell's index can be a fifth from the others'.", "check_against_measurements": {"summary": "Against measurements on chalcogenide films and glasses, this method's mean error, and its root-mean-square error in a change, were: density 3% low and 4% (32 cases, and 1 with no value); Young's modulus 14% low and 20% (32 cases); index 7% high and 11% (18 cases); dielectric constant κ 4% high and 24% (8 cases, and 2 with no value); Tauc gap 22% low and 29% (27 cases). Over amorphous materials of all sorts, they were 1% high and 2% for 50 bond lengths, and 1% high and 13% for 53 coordination numbers. Between like materials the Tauc gap did no better than predicting no change. There were too few cases to judge dielectric constant κ. No formation energy or thermal conductivity was compared.", "properties": {"density": {"bar": "met", "least_change_taken_as_resolved": "10%"}, "Young's modulus": {"bar": "missed, with an error in a change of 20%, against a bar of 13% and 44% for predicting no change", "least_change_taken_as_resolved": "22%"}, "refractive index": {"bar": "missed, with an error in a change of 11%, against a bar of 3.5% and 22% for predicting no change", "least_change_taken_as_resolved": "13%"}, "mean bond length": {"bar": "missed, with an error in a change of 2.7% among films, against a bar of 2% and 22% for predicting no change", "least_change_taken_as_resolved": "4%"}, "mean coordination number": {"bar": "missed, with an error in a change of 13% (15% among films), against a bar of 10% and 69% for predicting no change", "least_change_taken_as_resolved": "17%"}}, "failed": {"Tauc gap, between like materials": "an error in a change of 29%, against a bar of 9% and 24% for predicting no change"}}, "atoms_in_the_cell": {"Ge": 18, "In": 16, "S": 29, "Se": 37}, "density_g_per_cm3": 4.248, "youngs_modulus_gpa": 22.952, "mean_coordination": 2.98, "mean_bond_length_angstrom": 2.462, "formation_energy_ev_per_atom": -0.354, "bulk_modulus_gpa": 17.078, "shear_modulus_gpa": 8.994, "failures": [], "structure_from_the_learned_potential": {"cubic_cell_side_angstrom": 13.92, "positions_angstrom": {"Ge": [[10.787, 0.587, 8.688], [9.059, 10.032, 5.394], [13.627, 6.498, 5.768], [3.163, 8.835, 2.089], [10.647, 1.339, 3.659], [6.19, 1.73, 10.163], [1.224, 11.785, 1.54], [6.004, 5.11, 6.196], [6.487, 7.979, 0.58], [13.568, 12.248, 8.813], [4.574, 4.791, 9.974], [3.157, 8.284, 9.693], [2.192, 1.929, 1.375], [8.466, 9.045, 12.072], [9.395, 9.326, 8.88], [10.982, 1.985, 11.256], [13.681, 7.953, 1.064], [7.655, 7.158, 3.895]], "In": [[2.979, 11.594, 8.627], [5.795, 0.181, 13.58], [13.465, 4.184, 13.695], [12.087, 0.657, 0.874], [0.59, 11.116, 11.784], [13.075, 8.917, 8.469], [4.599, 12.333, 3.383], [6.182, 9.902, 7.597], [1.151, 5.583, 11.05], [3.473, 2.242, 4.548], [13.136, 3.409, 5.184], [8.844, 1.881, 0.259], [1.947, 4.447, 7.075], [11.743, 7.437, 12.17], [8.631, 12.673, 2.406], [4.952, 13.758, 7.178]], "S": [[1.118, 7.414, 9.334], [4.479, 7.256, 1.157], [0.675, 10.713, 7.576], [9.473, 3.23, 12.2], [6.933, 10.629, 5.351], [7.673, 8.115, 8.336], [7.12, 0.208, 11.46], [7.641, 8.731, 2.323], [8.09, 6.876, 11.482], [5.618, 3.513, 11.454], [13.81, 12.437, 13.849], [2.893, 12.692, 6.443], [10.628, 13.737, 10.774], [11.406, 2.676, 9.178], [8.739, 10.634, 10.546], [12.187, 13.731, 3.204], [6.514, 9.602, 12.99], [3.47, 13.521, 12.995], [4.401, 3.618, 6.404], [12.602, 8.389, 6.076], [10.687, 2.738, 1.839], [12.48, 10.892, 10.256], [10.113, 10.717, 7.309], [1.476, 7.345, 2.351], [11.042, 2.286, 5.602], [2.5, 4.005, 9.503], [13.306, 4.924, 7.369], [4.327, 1.307, 9.066], [3.6, 3.281, 2.372]], "Se": [[8.417, 0.78, 3.95], [1.309, 2.055, 5.997], [7.623, 6.101, 13.504], [2.911, 10.522, 0.447], [9.78, 13.325, 0.1], [4.258, 6.835, 11.202], [2.008, 4.838, 13.317], [10.995, 7.629, 9.487], [3.816, 8.783, 7.521], [12.055, 6.211, 0.768], [3.07, 10.288, 10.958], [6.352, 5.426, 8.529], [3.545, 10.043, 4.117], [6.278, 12.016, 1.409], [7.847, 2.461, 8.515], [5.486, 0.536, 4.707], [6.452, 2.273, 0.957], [7.995, 4.906, 3.207], [0.028, 2.592, 1.947], [0.292, 8.458, 12.682], [9.523, 7.697, 5.203], [8.052, 4.16, 5.438], [12.677, 5.537, 3.859], [2.691, 1.682, 12.986], [0.192, 10.609, 3.344], [2.287, 13.671, 2.641], [12.365, 13.497, 7.246], [12.522, 5.094, 11.178], [1.262, 13.303, 10.164], [2.06, 6.538, 5.605], [10.282, 11.258, 3.839], [5.732, 12.013, 8.965], [10.323, 9.209, 13.456], [12.357, 9.625, 2.15], [8.639, 0.431, 7.649], [12.977, 1.77, 12.542], [5.528, 7.079, 4.993]]}}, "structure_relaxed_by_dft": {"cubic_cell_side_angstrom": 13.984, "positions_angstrom": {"Ge": [[10.723, 0.682, 8.643], [9.078, 10.205, 5.482], [13.769, 6.489, 5.749], [3.171, 8.822, 2.047], [10.711, 1.354, 3.563], [6.175, 1.793, 10.362], [1.26, 11.792, 1.526], [5.989, 5.195, 6.297], [6.559, 8.053, 0.578], [13.628, 12.4, 8.764], [4.471, 4.806, 10.047], [3.096, 8.325, 9.724], [2.147, 1.809, 1.479], [8.546, 9.099, 12.114], [9.539, 9.359, 8.899], [10.999, 2.003, 11.265], [13.775, 7.884, 0.982], [7.706, 7.212, 3.942]], "In": [[3.033, 11.573, 8.545], [5.654, 0.033, 13.801], [13.447, 4.106, 13.743], [12.064, 0.541, 0.745], [0.665, 11.32, 11.751], [13.256, 9.024, 8.428], [4.571, 12.341, 3.807], [6.237, 9.908, 7.726], [1.242, 5.763, 11.312], [3.524, 2.207, 4.696], [13.303, 3.359, 5.147], [8.741, 1.747, 0.065], [1.929, 4.413, 7.205], [11.84, 7.44, 12.177], [8.6, 12.678, 2.33], [5.328, 13.838, 7.338]], "S": [[1.115, 7.405, 9.284], [4.544, 7.285, 1.098], [0.693, 10.94, 7.437], [9.552, 3.295, 12.276], [6.959, 10.826, 5.491], [7.832, 8.122, 8.308], [7.101, 0.278, 11.707], [7.75, 8.753, 2.334], [8.085, 6.961, 11.507], [5.556, 3.604, 11.578], [13.845, 12.424, 13.912], [3.326, 12.718, 6.315], [10.506, 13.855, 10.707], [11.463, 2.723, 9.202], [8.807, 10.664, 10.542], [12.154, 13.684, 3.135], [6.64, 9.738, 13.109], [3.345, 13.47, 13.094], [4.445, 3.635, 6.546], [12.827, 8.446, 6.021], [10.676, 2.644, 1.687], [12.617, 10.981, 10.221], [10.222, 10.825, 7.352], [1.494, 7.311, 2.305], [11.101, 2.324, 5.485], [2.401, 4.009, 9.67], [13.339, 4.922, 7.336], [4.399, 1.278, 9.17], [3.483, 3.252, 2.49]], "Se": [[8.427, 0.88, 3.716], [1.341, 1.971, 6.125], [7.766, 6.209, 13.57], [2.941, 10.535, 0.431], [9.75, 13.266, 0.0], [4.08, 6.853, 11.323], [1.968, 4.706, 13.54], [11.156, 7.689, 9.458], [3.812, 8.877, 7.562], [12.072, 6.196, 0.729], [3.045, 10.347, 10.98], [6.034, 5.844, 8.599], [3.58, 9.909, 4.113], [6.163, 12.033, 1.627], [7.856, 2.67, 8.854], [5.658, 0.624, 4.794], [6.386, 2.257, 0.932], [8.183, 4.942, 3.393], [13.913, 2.465, 2.006], [0.333, 8.468, 12.688], [9.56, 7.88, 5.257], [8.109, 4.277, 5.652], [12.855, 5.508, 3.819], [2.657, 1.617, 13.137], [0.197, 10.575, 3.288], [2.272, 13.656, 2.737], [12.326, 13.634, 7.231], [12.673, 5.105, 11.217], [1.334, 13.434, 10.049], [2.141, 6.412, 5.596], [10.31, 11.323, 3.794], [5.742, 11.987, 9.168], [10.449, 9.275, 13.436], [12.468, 9.579, 2.071], [8.543, 0.844, 7.568], [13.015, 1.688, 12.522], [5.569, 7.142, 5.003]]}}, "run_times": ["melt and quench on a learned NEP in LAMMPS, and an anneal on PET-MAD-S 1.6, 6 runs (100 atoms): 1,069 to 1,446 s each on 4 vCPUs (AMD EPYC).", "r²SCAN+rVV10 relaxation in VASP, 6 runs (100 atoms): 441 to 1,262 s each on 16 vCPUs (AMD EPYC, Intel Xeon).", "r²SCAN response to a field in VASP, with no result, 2 runs: 117 to 131 s each on 16 vCPUs (AMD EPYC).", "r²SCAN+rVV10 elastic constants in VASP, 6 runs (100 atoms): 651 to 1,119 s each on 16 vCPUs (AMD EPYC, Intel Xeon).", "HSE06 levels in VASP, 4 runs (100 atoms): 171 to 2,177 s each on 16 vCPUs (AMD EPYC, Intel Xeon).", "r²SCAN optical spectrum in VASP, 4 runs (100 atoms): 554 to 1,189 s each on 16 vCPUs (AMD EPYC).", "r²SCAN response to a field in VASP, 2 runs (100 atoms): 1,155 to 2,312 s each on 16 vCPUs (AMD EPYC, Intel Xeon).", "r²SCAN+rVV10 force constants in VASP, 2 runs (100 atoms): 627 to 642 s each on 16 vCPUs (AMD EPYC)."]}